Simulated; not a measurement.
{"material": "ZrO2 with Mo on 12.5% of the cation sites and compensating vacancies on 6.25% of the cation sites, stress-free", "series": ["Fluorite oxides with 4 Mo on cation sites and 2 cation vacancies, in a cell of 32 formula units, stress-free: the host changes", "ZrO2 with 2n Mo on cation sites and n cation vacancies, in a cell of 32 formula units, stress-free: the number n changes"], "method": "Plane-wave PAW DFT in our DFT code, with static nuclei, in a neutral periodic cell of 32 formula units, Zr26Mo4O64. Structures were searched with the learned potential PET-MAD, which also proposed the steps, and relaxed on r²SCAN+rVV10's forces at the k-point (¼, ¼, ¼). Values in r²SCAN, PBEsol and LDA are each relaxed again in that functional, on its own lattice, and HSE06's are single points on the r²SCAN+rVV10 structures. Energies, gaps and charges are taken on four k-points that include Γ, after a search for lower electronic states, which also tries spin in the main method, and in the others if the gap is narrow. A gap is between the last filled and the first empty level there, a defect's included. The smooth cutoff is centred at 570 eV, or 510 eV in HSE06. The cell's edges are free and its angles held, but for the monoclinic phase's own. The polar phase's long axis is a, its polar and spacer layers alternate along b, and its polar axis is c. Space groups are those of the pure oxides. Each phase was tested for a plateau by relaxing its atoms further, towards 0.001 eV/Å, and then its cell if they moved, and any fall of over 0.5 meV per formula unit was kept. The cations are in one fixed quasi-random arrangement. Coordinations are Hoppe's effective ones, with their weighted bond lengths. PET-MAD tried each compensating vacancy or guest anion on each site in turn, separately in each stress-free phase. The search for the tetragonal phase leans against forms in which Hf and Zr lose their eighth bond, and of two searches for a sevenfold phase, one that keeps it whole is preferred to one that half collapses. Two cells' levels are lined up by the mean electrostatic potential at their O atoms. There is no vibrational, surface or interface energy.", "known_errors": ["The checks against measurements give mean differences, for r²SCAN+rVV10 unless another method is named. Our marks were set beforehand. A value's is in brackets, and changes between compositions or stresses have to be within 50% of their size, with 80% going the right way.", "The polar phase's lattice constants, against measured ones of HfO2 with Ce, Y or Zr and of ZrO2: 0.6% off on 16 values (mark 1%). This met our marks.", "The HSE06 gap, against a film of Hf0.5Zr0.5O2: 6% too high on 1 value (mark 10%). This met our marks.", "The tetragonal phase's energy over the monoclinic's at 0 K, against the heats of that change in hot HfO2 and ZrO2: 28% too high on 2 values (mark 30%); the change is 98% off. This missed our marks.", "Whether the dopants with which one lab found a high remanent polarisation (Y, La, Sr, Ba, Nd, Sm and Er) favour polar over monoclinic HfO2, at 6.25%, more than those with a low one (Al, Ga, In, Mg, Co and Ni): 42 of 42 pairs go the right way. This met our marks. The order within either group wasn't tested.", "Which way HfO2's phases move with more Y, Sr, Ba, Mg or Ce, against experiment: 5 of 6 go the right way. This met our marks. The wrong one is Mg's.", "Other dopants weren't checked, nor the effects of vacancies or strain.", "VASP's r²SCAN+rVV10 differs by 6% on 23 energies (of 36 meV per formula unit on average).", "In undoped crystals, on 33 energies (of 47 meV per formula unit on average), the differences from the RPA are 6% for r²SCAN+rVV10, 33% for r²SCAN, 13% for PBEsol, 35% for LDA and 50% for HSE06.", "A doped cell's stress-free phases are searched twice, the second time harder. So a lower form may remain.", "Another quasi-random arrangement of the dopants changed 84 energies between phases by 24% on average, and 28 meV per formula unit at most."], "doubts": ["Some of these results are doubtful; see the notes after them."], "energy_over_the_polar_phase_meV_per_formula_unit": {"monoclinic (P2₁/c)": {"r²SCAN+rVV10": -35.5, "r²SCAN": -46.4, "PBEsol": -49.2, "LDA": -39.7, "HSE06": -56.2, "methods_agree_on_the_sign": "yes"}, "antipolar orthorhombic (Pbca)": {"r²SCAN+rVV10": 17.5, "r²SCAN": 30.5, "PBEsol": 15.1, "LDA": 1.7, "HSE06": 43.4, "methods_agree_on_the_sign": "too close to tell"}, "tetragonal (P4₂/nmc)": {"r²SCAN+rVV10": -6.5, "r²SCAN": -3.1, "PBEsol": -6.5, "LDA": -15.4, "HSE06": -3.4, "methods_agree_on_the_sign": "yes"}, "non-polar orthorhombic (Pbcn)": {"r²SCAN+rVV10": 19.4, "r²SCAN": 10.9, "PBEsol": 16.4, "HSE06": 6.0, "methods_agree_on_the_sign": "yes among these, but there is no value in LDA"}}, "lowest_of_these": {"r²SCAN+rVV10": "monoclinic", "r²SCAN": "monoclinic", "PBEsol": "monoclinic", "LDA": "monoclinic", "HSE06": "monoclinic"}, "r²SCAN+rVV10_over_the_polar_phase_in_two_other_quasi_random_arrangements_searched_once_meV_per_formula_unit": [{"monoclinic": -34.4, "antipolar": 0.7, "tetragonal": -29.2, "Pbcn": -2.3}, {"monoclinic": -21.0, "antipolar": 14.1, "tetragonal": -4.9}], "changes": {"from": "ZrO2, stress-free", "the monoclinic (P2₁/c) phase's energy over the polar phase's, in meV per formula unit": {"r²SCAN+rVV10": -1.3, "r²SCAN": 4.0, "PBEsol": 3.5, "LDA": -0.2, "HSE06": 6.5, "methods_agree_on_the_sign": "too close to tell"}, "the antipolar orthorhombic (Pbca) phase's energy over the polar phase's, in meV per formula unit": {"r²SCAN+rVV10": 31.3, "r²SCAN": 40.5, "PBEsol": 26.3, "LDA": 14.9, "HSE06": 50.8, "methods_agree_on_the_sign": "yes"}, "the tetragonal (P4₂/nmc) phase's energy over the polar phase's, in meV per formula unit": {"r²SCAN+rVV10": -33.3, "r²SCAN": -33.5, "PBEsol": -32.5, "LDA": -25.5, "HSE06": -35.1, "methods_agree_on_the_sign": "yes"}, "the polar phase's gap, in eV": {"r²SCAN+rVV10": -1.79, "r²SCAN": -1.77, "PBEsol": -1.56, "LDA": -1.63, "HSE06": -1.89, "methods_agree_on_the_sign": "yes"}, "the polar phase's last filled and first empty levels, in eV": {"HSE06": [0.28, -1.61]}}, "phases": {"polar orthorhombic (Pca2₁)": {"search": "PET-MAD relaxed 231 starts, of which 155 kept this phase, and r²SCAN+rVV10 refined 11.", "r²SCAN+rVV10": {"a_b_c_A": [5.306, 5.038, 5.091], "volume_per_cation_site_A3": 34.02, "by_element": {"Mo": {"coordination": 4.6, "bond_A": 1.858, "bader_charge_e": 2.82}, "Zr": {"coordination": 6.4, "bond_A": 2.13, "bader_charge_e": 2.69}, "O": {"coordination": 2.8, "bond_A": 2.072, "bader_charge_e": -1.27}}, "mean_anion_shifts_from_fluorite_A": {"tetragonal_along_a": 0.384, "polar_along_c": 0.217, "antipolar_along_c": 0.275}, "rms_shift_from_the_pure_phase_A": 0.22}, "r²SCAN": {"a_b_c_A": [5.336, 5.051, 5.106]}, "PBEsol": {"a_b_c_A": [5.288, 5.032, 5.08]}, "LDA": {"a_b_c_A": [5.211, 4.999, 5.035]}, "gap_eV": {"r²SCAN+rVV10": 2.61, "r²SCAN": 2.63, "PBEsol": 2.31, "LDA": 2.27, "HSE06": 3.63}, "lowest_sites_found": [{"what": "cation vacancy", "bonded_sites": ["O", "O", "O", "O", "O", "O", "O"], "nearest_dopant_A": 3.4, "nearest_vacancy_A": 3.7}, {"what": "cation vacancy", "bonded_sites": ["O", "O", "O", "O", "O", "O", "O"], "nearest_dopant_A": 3.4, "nearest_vacancy_A": 3.7}]}, "monoclinic (P2₁/c)": {"search": "PET-MAD relaxed 171 starts, of which 169 kept this phase, and r²SCAN+rVV10 refined 6.", "r²SCAN+rVV10": {"a_b_c_A": [5.323, 5.089, 5.196], "angles_deg": [90.0, 90.0, 98.6], "volume_per_cation_site_A3": 34.79, "by_element": {"Mo": {"coordination": 4.5, "bond_A": 1.849, "bader_charge_e": 2.82}, "Zr": {"coordination": 6.5, "bond_A": 2.133, "bader_charge_e": 2.68}, "O": {"coordination": 2.9, "bond_A": 2.074, "bader_charge_e": -1.26}}}, "r²SCAN": {"a_b_c_A": [5.364, 5.115, 5.194], "angles_deg": [90.0, 90.0, 98.7]}, "PBEsol": {"a_b_c_A": [5.318, 5.088, 5.182], "angles_deg": [90.0, 90.0, 99.0]}, "LDA": {"a_b_c_A": [5.25, 5.043, 5.149], "angles_deg": [90.0, 90.0, 99.1]}, "gap_eV": {"r²SCAN+rVV10": 2.16, "r²SCAN": 2.24, "PBEsol": 1.89, "LDA": 1.78, "HSE06": 3.13}, "last_filled_and_first_empty_levels'_shifts_from_the_polar_phase_eV": {"HSE06": [0.01, -0.49]}, "lowest_sites_found": [{"what": "cation vacancy", "bonded_sites": ["O", "O", "O", "O", "O", "O", "O"], "nearest_dopant_A": 3.3, "nearest_vacancy_A": 3.9}, {"what": "cation vacancy", "bonded_sites": ["O", "O", "O", "O", "O", "O", "O"], "nearest_dopant_A": 3.3, "nearest_vacancy_A": 3.9}]}, "antipolar orthorhombic (Pbca)": {"search": "PET-MAD relaxed 171 starts, of which 171 kept this phase, and r²SCAN+rVV10 refined 12.", "r²SCAN+rVV10": {"a_b_c_A": [5.24, 4.98, 5.072], "volume_per_cation_site_A3": 33.09, "by_element": {"Mo": {"coordination": 5.3, "bond_A": 1.921, "bader_charge_e": 2.82}, "Zr": {"coordination": 6.7, "bond_A": 2.139, "bader_charge_e": 2.68}, "O": {"coordination": 3.1, "bond_A": 2.096, "bader_charge_e": -1.27}}}, "r²SCAN": {"a_b_c_A": [5.251, 4.996, 5.089]}, "PBEsol": {"a_b_c_A": [5.229, 4.973, 5.062]}, "LDA": {"a_b_c_A": [5.189, 4.935, 5.016]}, "gap_eV": {"r²SCAN+rVV10": 2.06, "r²SCAN": 2.08, "PBEsol": 1.8, "LDA": 1.78, "HSE06": 3.02}, "last_filled_and_first_empty_levels'_shifts_from_the_polar_phase_eV": {"HSE06": [-0.01, -0.61]}, "lowest_sites_found": [{"what": "cation vacancy", "bonded_sites": ["O", "O", "O", "O", "O", "O", "O"], "nearest_dopant_A": 3.4, "nearest_vacancy_A": 3.7}, {"what": "cation vacancy", "bonded_sites": ["O", "O", "O", "O", "O", "O", "O"], "nearest_dopant_A": 3.4, "nearest_vacancy_A": 3.7}]}, "tetragonal (P4₂/nmc)": {"search": "PET-MAD relaxed 195 starts, of which 175 kept this phase, and r²SCAN+rVV10 refined 12.", "r²SCAN+rVV10": {"a_b_c_A": [5.096, 5.1, 5.194], "volume_per_cation_site_A3": 33.75, "by_element": {"Mo": {"coordination": 4.6, "bond_A": 1.837, "bader_charge_e": 2.83}, "Zr": {"coordination": 6.6, "bond_A": 2.147, "bader_charge_e": 2.7}, "O": {"coordination": 2.8, "bond_A": 2.071, "bader_charge_e": -1.27}}, "rms_shift_from_the_pure_phase_A": 0.32, "share_of_Hf_and_Zr_with_eight_bonds_of_those_that_vacancies_allow": 0.62}, "r²SCAN": {"a_b_c_A": [5.11, 5.115, 5.215]}, "PBEsol": {"a_b_c_A": [5.089, 5.096, 5.175]}, "LDA": {"a_b_c_A": [5.045, 5.052, 5.12]}, "gap_eV": {"r²SCAN+rVV10": 2.67, "r²SCAN": 2.71, "PBEsol": 2.39, "LDA": 2.33, "HSE06": 3.7}, "last_filled_and_first_empty_levels'_shifts_from_the_polar_phase_eV": {"HSE06": [-0.11, -0.04]}, "lowest_sites_found": [{"what": "cation vacancy", "bonded_sites": ["O", "O", "O", "O", "O", "O", "O", "O"], "nearest_dopant_A": 3.6, "nearest_vacancy_A": 6.3}, {"what": "cation vacancy", "bonded_sites": ["O", "O", "O", "O", "O", "O", "O", "O"], "nearest_dopant_A": 3.6, "nearest_vacancy_A": 6.3}]}, "non-polar orthorhombic (Pbcn)": {"search": "PET-MAD relaxed 271 starts, of which 112 kept this phase, and r²SCAN+rVV10 refined 7.", "r²SCAN+rVV10": {"a_b_c_A": [5.416, 5.023, 5.097], "volume_per_cation_site_A3": 34.67, "by_element": {"Mo": {"coordination": 5.0, "bond_A": 1.871, "bader_charge_e": 2.88}, "Zr": {"coordination": 6.0, "bond_A": 2.114, "bader_charge_e": 2.69}, "O": {"coordination": 2.7, "bond_A": 2.058, "bader_charge_e": -1.27}}}, "r²SCAN": {"a_b_c_A": [5.464, 5.027, 5.118]}, "PBEsol": {"a_b_c_A": [5.411, 5.015, 5.089]}, "gap_eV": {"r²SCAN+rVV10": 2.27, "r²SCAN": 2.3, "PBEsol": 2.01, "HSE06": 3.26}, "last_filled_and_first_empty_levels'_shifts_from_the_polar_phase_eV": {"HSE06": [-0.03, -0.4]}, "lowest_sites_found": [{"what": "cation vacancy", "bonded_sites": ["O", "O", "O", "O", "O", "O"], "nearest_dopant_A": 3.6, "nearest_vacancy_A": 5.4}, {"what": "cation vacancy", "bonded_sites": ["O", "O", "O", "O", "O", "O"], "nearest_dopant_A": 3.6, "nearest_vacancy_A": 5.4}]}}, "r²SCAN+rVV10_structure_of_the_polar_phase": {"cell_A": [[10.611, 0.0, 0.0], [0.0, 10.075, 0.0], [0.0, 0.0, 10.181]], "fractional_positions": {"Mo": "0.0513 0.9888 0.9952; 0.2297 0.5119 0.2398; 0.5295 0.4994 0.5087; 0.4629 0.7684 0.7860", "Zr": "0.0223 0.0091 0.4997; 0.9828 0.2349 0.2433; 0.9858 0.2322 0.7455; 0.0124 0.5088 0.0012; 0.0163 0.4975 0.5000; 0.9796 0.7433 0.2524; 0.9987 0.7386 0.7441; 0.2407 0.0150 0.2487; 0.2668 0.2328 0.9886; 0.2564 0.2381 0.5126; 0.2304 0.5004 0.7631; 0.2468 0.7511 0.5013; 0.5176 0.0257 0.0067; 0.5091 0.0059 0.4942; 0.4929 0.2505 0.2542; 0.4781 0.2309 0.7497; 0.5112 0.5146 0.9889; 0.4627 0.7448 0.2377; 0.7359 0.0062 0.2449; 0.7386 0.0082 0.7531; 0.7684 0.2454 0.9947; 0.7657 0.2357 0.4976; 0.7299 0.5080 0.2437; 0.7472 0.5072 0.7503; 0.7597 0.7470 0.9992; 0.7709 0.7498 0.5050", "O": "0.1397 0.1408 0.1218; 0.1141 0.1450 0.3712; 0.1236 0.1466 0.6203; 0.0983 0.1394 0.8906; 0.0697 0.4085 0.1823; 0.1905 0.4122 0.4106; 0.0737 0.3972 0.6682; 0.1750 0.3990 0.9280; 0.1409 0.6299 0.1387; 0.0944 0.6437 0.3832; 0.1497 0.6254 0.6269; 0.1038 0.6296 0.8722; 0.0610 0.9147 0.1695; 0.1756 0.9060 0.4062; 0.0831 0.8736 0.6359; 0.1849 0.9120 0.9509; 0.3897 0.1287 0.1283; 0.3637 0.1189 0.3752; 0.3939 0.1138 0.6142; 0.3744 0.1062 0.8799; 0.3081 0.3611 0.1814; 0.4410 0.3641 0.4287; 0.3190 0.3409 0.6796; 0.4244 0.3480 0.9238; 0.3836 0.5917 0.1225; 0.3197 0.6272 0.3474; 0.4018 0.5875 0.5735; 0.3895 0.5983 0.8349; 0.3230 0.8584 0.1795; 0.4210 0.8399 0.4327; 0.3298 0.8049 0.6892; 0.4365 0.8471 0.9347; 0.6383 0.1485 0.1266; 0.6113 0.1413 0.3750; 0.6365 0.1278 0.6256; 0.6155 0.1505 0.8765; 0.5683 0.4060 0.1651; 0.6829 0.3969 0.4134; 0.5738 0.3990 0.6612; 0.6779 0.4158 0.9197; 0.6313 0.6477 0.1177; 0.5795 0.6166 0.3714; 0.6589 0.6137 0.6034; 0.6118 0.6597 0.8585; 0.5665 0.9123 0.1785; 0.6756 0.9025 0.4264; 0.5643 0.8815 0.6870; 0.6833 0.9174 0.9328; 0.8876 0.1079 0.1137; 0.8616 0.1077 0.3687; 0.8841 0.0984 0.6210; 0.8550 0.1205 0.8631; 0.8228 0.3492 0.1683; 0.9314 0.3384 0.4210; 0.8221 0.3423 0.6663; 0.9244 0.3560 0.9130; 0.8855 0.6118 0.1232; 0.8471 0.6130 0.3718; 0.9009 0.6082 0.6245; 0.8599 0.6221 0.8752; 0.8156 0.8419 0.1726; 0.9243 0.8497 0.4167; 0.8219 0.8401 0.6815; 0.9422 0.8673 0.9221"}}, "notes_on_the_results": {"doubts": ["The cell that is listed as tetragonal is so only on average. It has distorted with the cell's own period, and only 62% of the Hf and Zr that could have eight bonds keep them. An undistorted tetragonal phase would lie higher.", "In LDA, the Pbcn phase relaxed to a structure nearer to the tetragonal phase. It ended 0.34 Å rms from the pure tetragonal phase, with 1 atom over 0.7 Å from its sites, and 17% of the way to the polar phase."]}, "run_times": ["one phase's search with PET-MAD, and its r²SCAN+rVV10 relaxations in our DFT code, 3 runs (94 atoms): 1,105 to 1,613 s each on 4 vCPUs (AMD EPYC).", "one phase's search with PET-MAD, and its r²SCAN+rVV10 relaxations in our DFT code, 17 runs (94 atoms): 1,015 to 3,247 s each on 8 vCPUs (AMD EPYC).", "tighter r²SCAN+rVV10 relaxations of the phases in our DFT code, 14 runs (94 atoms): 46 to 316 s each on 8 vCPUs (AMD EPYC, Intel Xeon).", "r²SCAN+rVV10 single points in our DFT code, with a search for lower electronic states and Bader charges (94 atoms): 874 s on 16 vCPUs (AMD EPYC).", "the phases, bands and saddle relaxed again in r²SCAN, in our DFT code, with steps from PET-MAD (94 atoms): 1,905 s on 8 vCPUs (AMD EPYC).", "tighter r²SCAN relaxations of the phases in our DFT code (94 atoms): 410 s on 8 vCPUs (Intel Xeon).", "r²SCAN single points in our DFT code, with a search for lower electronic states (94 atoms): 341 s on 16 vCPUs (AMD EPYC).", "the phases, bands and saddle relaxed again in PBEsol, in our DFT code, with steps from PET-MAD (94 atoms): 2,209 s on 8 vCPUs (AMD EPYC).", "tighter PBEsol relaxations of the phases in our DFT code (94 atoms): 234 s on 8 vCPUs (AMD EPYC).", "PBEsol single points in our DFT code, with a search for lower electronic states (94 atoms): 94 s on 16 vCPUs (AMD EPYC).", "the phases, bands and saddle relaxed again in LDA, in our DFT code, with steps from PET-MAD (94 atoms): 2,843 s on 8 vCPUs (AMD EPYC).", "tighter LDA relaxations of the phases in our DFT code (94 atoms): 326 s on 8 vCPUs (Intel Xeon).", "LDA single points in our DFT code, with a search for lower electronic states (94 atoms): 77 s on 16 vCPUs (AMD EPYC).", "HSE06 single points in our DFT code, with a search for lower electronic states (94 atoms): 68 s on one H200.", "r²SCAN+rVV10 single points in our DFT code, with a search for lower electronic states, 2 runs (94 atoms): 111 to 133 s each on 16 vCPUs (AMD EPYC).", "HSE06 single points in our DFT code, with a search for lower electronic states, 2 runs (94 atoms): 12 to 78 s each on one H100."]}